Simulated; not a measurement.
{"property": "formation energy and charge levels of a defect in a 2D semiconductor or insulator", "host": "monolayer WTe₂ (2H)", "formula": "WTe2", "defect": "Y on a site of W", "symbol": "Y_W", "series": ["Atoms on a site of W, in monolayer WTe₂, with what is put in changing", "Monolayers with Y on the site of a cation, with the host changing"], "method": "Plane-wave PAW DFT in our DFT code, on a free-standing monolayer that repeats only in its plane, with no symmetry and no vibrations. r²SCAN+rVV10 made 62 rough relaxations in a cell of 36 sites at one k-point, from different sites, remade bonds, random moves and net spins, and from the lowest neutral shapes among 120 relaxations in a learned potential. The search had no starts from the learned potential PET-MAD. In 3,051 other cases its starts gave a neutral form over 0.1 eV (4% of a typical gap) below the other first starts' in 1.0%, and such a form of another defect in 2.4%. That test covered only neutral states. r²SCAN+rVV10 relaxed the lowest few at each charge in the main cell of 108 sites at Γ, and HSE06, which has no dispersion here, relaxed the lowest few of those, and each charge's shape at the next. r²SCAN+rVV10 also tried HSE06's lowest. rev-vdW-DF2 relaxed only r²SCAN+rVV10's lowest, or failing that HSE06's. Each of these three functionals has its own lattice, which is held. Forces were brought under 0.025 eV/Å. The charges from −2 to +2 were tried. The screened hybrid is a single point on HSE06's structure. It is r²SCAN with a share of exact exchange that follows the sheet's calculated screening, from 5% at short range to 100% at long range. Spin–orbit coupling is only in the values that name it, which are single points with any moment along the normal. Each listed charge's lowest state in the main cell was tested by our DFT code's search for lower electronic states. A charged cell is corrected to a lone defect by our own form of the dielectric-slab correction (after Komsa and others, Phys. Rev. X 4, 031044), with r²SCAN+rVV10's static polarisabilities and the far atoms' potentials.", "lab_check_and_known_error": "This kind missed its lab check for levels, sites and ionisation energies, and passed it for the type of doping. The levels were measured by tunnelling in Mo and W dichalcogenides on substrates, while these sheets are free, and are themselves uncertain by 0.1 to 0.35 eV. With spin–orbit shifts added, HSE06's one-electron levels missed 21 measured depths by 0.30 eV on average (14% of the gap, against a mark of 10%), mostly by being shallower, and ordered 87% of clearly different pairs rightly. Its charge transition levels missed 12 by 0.29 eV (15%), the screened hybrid's by 0.27 (14%), and both ordered only 55% rightly. HSE06 had the measured type of doping in 24 of 26 cases, and the site, shape or spin in 10 of 14, some of them measured on thicker crystals, and two hosts' ionisation energies missed by 3% on average. Before doubtful measurements were set aside those were 25 of 29, 10 of 15 and, for three hosts, 6%. No formation energy was checked against a measurement. In r²SCAN+rVV10, and mostly in Mo and W dichalcogenides, a cell about twice as large moved formation energies and levels by 0.02 eV on average (under 1% of the mean energy or gap), though a shallow carrier's can move by 0.2. In that functional VASP repeated 49 formation energies to 0.02 eV on average (0.7% of their mean size), and 99 levels to under 0.01 eV (0.3% of the gap). In 59 cases from across this kind, a search with three times the starts found an HSE06 state that was over 0.1 eV lower (4% of a typical gap) at 10 of 195 charges, by up to 0.85 eV, though at none in a Mo or W dichalcogenide.", "definitions": "A defect counts as named while its guests stay near their sites and no other atom leaves its own by most of a bond. Other defects of the same atoms, such as swaps, weren't searched in full. Charge transition levels are thermodynamic, between the lowest shapes and spins found at each charge, and include the weakly screened energy of charging a sheet in vacuum. Of the band gaps, only the screened hybrid's and G₀W₀'s have that energy too, so a level just beyond another method's edge (a negative depth) can be inside a free sheet's gap. The screened hybrid's depths can be a few tenths of an eV too large, as its gap is mostly wider than G₀W₀'s and lacks spin–orbit coupling. A substrate or a dielectric would narrow the gap, and make donors and acceptors shallower. A carrier spreads over the cell if its mean weight on the outer half of the atoms is over 60% of that on all. A charge that is only such a carrier isn't counted, and a method that doesn't hold a charge has no value for its levels. A defect that is positive at mid-gap acts as a donor, and one that is negative as an acceptor, while a neutral one may still be a deep trap. There two charges are given where a level lies within 0.1 eV, and a neutral defect's spread carrier counts as given up. The screening length is 2π times the in-plane polarisability. One-electron levels are Kohn–Sham eigenvalues above that method's valence band, aligned by the far atoms with no charge correction. They're among the ten bands on either side of the last filled one, less those that spread over the cell. Without spin or spin–orbit coupling each holds two electrons. HSE06's solid reservoirs have r²SCAN+rVV10's cells, which are scaled to its own minimum unless they hold layers, chains or molecules. In a limit that is rich in one of the host's elements, the monolayer sets the other's, and no further compound is considered. A method in which the monolayer is unstable against its elements has no such limits. Heights count from the bent sheet, and nearest atoms are in Å from the defect's middle, with z along the normal. Moments are Hirshfeld's. A small v is a vacancy.", "notes": ["This semiconducting 2H form of WTe₂ is metastable. In r²SCAN+rVV10 the 1T′ monolayer is 0.12 eV lower for each formula unit.", "Y_W(+1) has another spin within 0.05 eV in HSE06, so its spin is undecided.", "Y_W(0) has another spin within 0.05 eV in HSE06, so its spin is undecided.", "Y_W(0) ended with other moments in r²SCAN+rVV10 with spin–orbit coupling than it started with.", "Y_W(-1) has another spin within 0.05 eV in HSE06, so its spin is undecided.", "Y_W(-1) ended with other moments in r²SCAN+rVV10 with spin–orbit coupling than it started with.", "In HSE06 the level to the charge +2 lies well inside the valence band, and isn't listed.", "In the screened hybrid the charge +1 is stable over less than 0.15 eV, which is within the method's error.", "In HSE06 the charge -2 is stable over less than 0.15 eV, which is within the method's error."], "host_values": {"lattice_constants_Å": {"HSE06": [3.52], "r²SCAN+rVV10": [3.538], "rev-vdW-DF2": [3.541]}, "bonds_in_HSE06_Å": {"W–Te": [2.71]}, "band_gap_eV": {"HSE06": 1.53, "screened hybrid": 1.9, "r²SCAN+rVV10": 1.18, "rev-vdW-DF2": 1.1, "r²SCAN+rVV10 with spin–orbit coupling": 0.86, "G₀W₀ from r²SCAN, on HSE06's structure": 1.71}, "valence_band_from_the_vacuum_eV": {"HSE06": -5.0, "screened hybrid": -5.2, "r²SCAN+rVV10": -4.88, "rev-vdW-DF2": -4.9, "r²SCAN+rVV10 with spin–orbit coupling": -4.59}, "static_screening_length_in_r²SCAN+rVV10_Å": 61.4, "carriers_trapped_by_the_perfect_sheet": {"about": "In the same cells and methods, the sheet with no defect was searched for a pair of holes or of electrons that traps itself, from joined atoms and broken bonds, and in HSE06 for a single carrier, from a few distortions. A positive depth means that they are lower trapped than in the band, and a negative one that the state is metastable. No barrier to trapping was calculated, and none of this was checked against a measurement.", "states": [{"carriers": "an electron", "structure_in_HSE06": "No bond is made or broken. The largest moment is 0.49 μB, on W.", "transition": "(0/-1)", "below_the_conduction_band_eV": {"HSE06": -0.28, "screened hybrid": -0.08}}]}, "formation_energy_eV_per_formula_unit": {"HSE06": -0.39, "r²SCAN+rVV10": 0.01, "rev-vdW-DF2": 0.06}}, "formation_energy_when_neutral_eV": {"from hcp Y and bcc W": {"HSE06": -1.11, "r²SCAN+rVV10": -1.4, "rev-vdW-DF2": -1.01}, "on the two limits": "They are lower bounds, since a guest's own compounds with the host's elements may form first, which can raise them by several eV.", "W-rich, with Y from hcp Y": {"HSE06": -1.11}, "Te-rich, with Y from hcp Y": {"HSE06": -1.5}}, "charge_with_the_Fermi_level_at_mid_gap": {"HSE06": "0 or -1", "screened hybrid": "0 or -1", "r²SCAN+rVV10": "0 or -1", "rev-vdW-DF2": "0 or -1"}, "charges_stable_within_the_gap": {"HSE06": [0, -1, -2], "screened hybrid": [1, 0, -1, -2]}, "charge_transition_levels": [{"transition": "(+1/0)", "from_the_vacuum_eV": {"HSE06": -5.12, "screened hybrid": -5.1, "r²SCAN+rVV10": -5.08, "rev-vdW-DF2": -5.07}, "above_the_valence_band_eV": {"HSE06": -0.13, "screened hybrid": 0.1, "r²SCAN+rVV10": -0.2, "rev-vdW-DF2": -0.17}, "below_the_conduction_band_eV": {"HSE06": 1.65, "screened hybrid": 1.8, "r²SCAN+rVV10": 1.37, "rev-vdW-DF2": 1.27}}, {"transition": "(0/-1)", "from_the_vacuum_eV": {"HSE06": -4.3, "screened hybrid": -4.29, "r²SCAN+rVV10": -4.32, "rev-vdW-DF2": -4.4, "r²SCAN+rVV10 with spin–orbit coupling": -4.24}, "above_the_valence_band_eV": {"HSE06": 0.7, "screened hybrid": 0.91, "r²SCAN+rVV10": 0.56, "rev-vdW-DF2": 0.5, "r²SCAN+rVV10 with spin–orbit coupling": 0.35}, "below_the_conduction_band_eV": {"HSE06": 0.83, "screened hybrid": 0.99, "r²SCAN+rVV10": 0.61, "rev-vdW-DF2": 0.6, "r²SCAN+rVV10 with spin–orbit coupling": 0.51}}, {"transition": "(-1/-2)", "from_the_vacuum_eV": {"HSE06": -3.61, "screened hybrid": -3.62, "r²SCAN+rVV10": -3.64, "rev-vdW-DF2": -3.75, "r²SCAN+rVV10 with spin–orbit coupling": -3.58}, "above_the_valence_band_eV": {"HSE06": 1.38, "screened hybrid": 1.58, "r²SCAN+rVV10": 1.24, "rev-vdW-DF2": 1.15, "r²SCAN+rVV10 with spin–orbit coupling": 1.01}, "below_the_conduction_band_eV": {"HSE06": 0.14, "screened hybrid": 0.32, "r²SCAN+rVV10": -0.07, "rev-vdW-DF2": -0.05, "r²SCAN+rVV10 with spin–orbit coupling": -0.16}}], "agreement_of_the_methods": "HSE06, r²SCAN+rVV10 and rev-vdW-DF2 agree on the sign of the formation energy from the elements, and span 0.39 eV, or 28% of the largest. HSE06, screened hybrid, r²SCAN+rVV10 and rev-vdW-DF2 agree on its charge at mid-gap, though a level lies close to there. From the vacuum, the 4 functionals' (+1/0) levels span 0.05 eV, or 3% of HSE06's gap. From the vacuum, the 4 functionals' (0/-1) levels span 0.11 eV, or 7% of HSE06's gap. From the vacuum, the 4 functionals' (-1/-2) levels span 0.14 eV, or 9% of HSE06's gap.", "states": [{"charge": 1, "method": "HSE06", "net_spin_μB": 2, "structure": "One Y lies on a site of W, with 6 Te at 2.92 (×2) and 2.94 (×4) Å and 6 W at 3.66 (×2), 3.70 (×2) and 3.76 (×2) Å.", "largest_moments_μB": ["W 0.39", "W 0.38", "W 0.37", "W 0.37", "Y 0.13", "W 0.08", "W 0.08"], "Bader_charges_e": ["Y +1.66"], "one_electron_levels_in_the_gap_eV": {"HSE06": ["0.38: up, empty, 64% on W, 32% on Te", "1.11: up, empty, 75% on W, 24% on Te", "0.45: down, empty, 62% on W, 33% on Te, 5% on Y", "0.67: down, empty, 66% on W, 29% on Te, 5% on Y", "0.71: down, empty, 61% on W, 32% on Te, 8% on Y", "1.44: down, empty, 70% on W, 29% on Te"]}, "charge_correction_eV": 0.62, "nearest_atoms": ["Y 0.00 0.00 0.01", "Te 1.94 -1.12 1.88", "Te 1.93 -1.12 -1.87", "Te -1.99 -1.12 -1.84", "Te -0.02 2.28 -1.84", "Te -1.99 -1.13 1.85", "Te -0.02 2.29 1.85", "W 3.65 -0.06 0.00", "W 1.88 -3.14 0.00", "W 1.76 3.25 0.00", "W -1.93 -3.15 0.00", "W -3.76 -0.12 0.00", "W -1.78 3.32 0.00"], "next_states_found": [{"higher_by_eV": {"HSE06": 0.0}, "net_spin_μB": 0, "structure": "One Y lies on a site of W, with 6 Te at 2.92 (×2) and 2.94 (×4) Å and 6 W at 3.65 (×2), 3.70 (×2) and 3.77 (×2) Å. Its moments are opposed (a broken-symmetry state), so this isn't a true gap between multiplets."}, {"higher_by_eV": {"HSE06": 0.25}, "net_spin_μB": 0, "structure": "One Y lies on a site of W, with 6 Te at 2.93 Å and 6 W at 3.71 (×4) and 3.72 (×2) Å."}]}, {"charge": 0, "method": "HSE06", "net_spin_μB": 3, "structure": "One Y lies on a site of W, with 6 Te at 2.93 Å and 6 W at 3.68 Å.", "largest_moments_μB": ["W 0.39", "W 0.39", "W 0.39", "W 0.39", "W 0.39", "W 0.39", "Y 0.19"], "Bader_charges_e": ["Y +1.65"], "one_electron_levels_in_the_gap_eV": {"HSE06": ["1.10: up, empty, 76% on W, 23% on Te", "0.75 (×3): down, empty, 63% on W, 31% on Te, 7% on Y"], "r²SCAN+rVV10 with spin–orbit coupling": ["0.14: empty", "0.18: empty", "0.26: empty", "0.76: empty"]}, "nearest_atoms": ["Y 0.00 0.00 0.00", "Te 0.00 2.26 -1.86", "Te -1.96 -1.13 -1.86", "Te 0.00 2.26 1.86", "Te 1.96 -1.13 1.87", "Te 1.96 -1.13 -1.87", "Te -1.96 -1.13 1.87", "W 3.68 -0.08 0.00", "W 1.91 -3.14 0.00", "W -1.91 -3.14 0.00", "W -3.68 -0.08 0.00", "W -1.77 3.23 0.00", "W 1.77 3.23 0.00"], "next_states_found": [{"higher_by_eV": {"HSE06": 0.03}, "net_spin_μB": 1, "structure": "One Y lies on a site of W, with 6 Te at 2.93 Å and 6 W at 3.69 Å. Its moments are opposed (a broken-symmetry state), so this isn't a true gap between multiplets."}]}, {"charge": -1, "method": "HSE06", "net_spin_μB": 2, "structure": "One Y lies on a site of W, with 6 Te at 2.91 (×4) and 2.94 (×2) Å and 6 W at 3.59 (×2), 3.67 (×2) and 3.70 (×2) Å.", "largest_moments_μB": ["W 0.46", "W 0.46", "W 0.37", "W 0.36", "Y 0.12", "W 0.06", "W 0.06"], "Bader_charges_e": ["Y +1.64"], "one_electron_levels_in_the_gap_eV": {"HSE06": ["0.07: up, filled, 69% on W, 29% on Te", "0.13: up, filled, 69% on W, 27% on Te", "1.27: up, empty, 70% on W, 29% on Te", "0.15: down, filled, 67% on W, 28% on Te, 5% on Y", "0.83: down, empty, 59% on W, 33% on Te, 8% on Y", "0.89: down, empty, 63% on W, 31% on Te, 6% on Y"], "r²SCAN+rVV10 with spin–orbit coupling": ["0.03 (×2): filled", "0.28 (×2): empty"]}, "charge_correction_eV": 0.68, "nearest_atoms": ["Y 0.00 0.00 0.01", "Te 0.00 2.23 -1.87", "Te 1.93 -1.11 -1.87", "Te 0.00 2.23 1.88", "Te 1.93 -1.12 1.88", "Te -1.96 -1.13 -1.86", "Te -1.97 -1.13 1.87", "W 3.59 0.02 0.01", "W 1.82 3.11 0.00", "W 1.93 -3.12 0.01", "W -1.74 3.23 0.00", "W -3.70 -0.11 0.00", "W -1.95 -3.14 0.00"], "next_states_found": [{"higher_by_eV": {"HSE06": 0.02}, "net_spin_μB": 0, "structure": "One Y lies on a site of W, with 6 Te at 2.92 Å and 6 W at 3.60 (×2), 3.67 (×2) and 3.69 (×2) Å. Its moments are opposed (a broken-symmetry state), so this isn't a true gap between multiplets."}, {"higher_by_eV": {"HSE06": 0.22}, "net_spin_μB": 0, "structure": "One Y lies 0.10 Å sideways from a site of W, with 6 Te at 2.87 (×2) and 2.94 (×4) Å and 6 W at 3.51 (×2), 3.61 (×2) and 3.77 (×2) Å."}]}, {"charge": -2, "method": "HSE06", "net_spin_μB": 1, "structure": "One Y lies on a site of W, with 6 Te at 2.90 (×2) and 2.93 (×4) Å and 6 W at 3.59 (×2), 3.62 (×2) and 3.70 (×2) Å.", "largest_moments_μB": ["W 0.44", "W 0.43", "W 0.06", "W -0.06", "Y 0.05", "W -0.05"], "Bader_charges_e": ["Y +1.62"], "one_electron_levels_in_the_gap_eV": {"HSE06": ["0.13: up, filled, 57% on W, 37% on Te, 6% on Y", "0.23: up, filled, 69% on W, 27% on Te", "0.27: up, filled, 61% on W, 33% on Te, 6% on Y", "1.45: up, empty, 68% on W, 30% on Te", "0.25: down, filled, 67% on W, 29% on Te", "0.28: down, filled, 58% on W, 34% on Te, 8% on Y", "0.97: down, empty, 61% on W, 33% on Te, 6% on Y"], "r²SCAN+rVV10 with spin–orbit coupling": ["0.03: filled", "0.14: filled", "0.18: filled", "0.39: empty"]}, "charge_correction_eV": 2.72, "nearest_atoms": ["Y 0.00 0.00 0.00", "Te 1.90 -1.09 1.90", "Te 1.90 -1.09 -1.90", "Te -0.02 2.25 1.87", "Te -0.02 2.25 -1.88", "Te -1.95 -1.11 1.87", "Te -1.95 -1.11 -1.88", "W 1.80 -3.10 0.00", "W 3.59 0.00 0.00", "W 1.78 3.15 0.00", "W -1.84 -3.11 0.00", "W -1.74 3.27 0.00", "W -3.70 -0.12 0.00"]}], "run_times": ["r²SCAN+rVV10 single point in our DFT code (36 atoms): 15 s on 4 vCPUs (AMD EPYC).", "r²SCAN+rVV10 rough relaxations of the search, up to eight in turn, in our DFT code, 16 runs (36 atoms): 56 to 1,575 s each on 4 vCPUs (AMD EPYC 9755).", "relaxations with a learned potential, and not DFT (36 atoms): 7 s on one shared H100.", "r²SCAN+rVV10 single point in our DFT code, 7 runs (108 atoms): 45 to 235 s each on 16 vCPUs (AMD EPYC, AMD EPYC 9755, Intel Xeon 6975P-C).", "r²SCAN+rVV10 relaxation in our DFT code, 9 runs (108 atoms): 164 to 378 s each on 16 vCPUs (AMD EPYC 9755, Intel Xeon 6975P-C).", "HSE06 single point in our DFT code (108 atoms): 13 s on one H100.", "HSE06 relaxation in our DFT code, 15 runs (108 atoms): 14 to 52 s each on one H100.", "HSE06 search for a lower electronic state in our DFT code, 5 runs (108 atoms): 49 to 59 s each on one H100.", "r²SCAN+rVV10 search for a lower electronic state in our DFT code, 7 runs (108 atoms): 668 to 2,568 s each on 16 vCPUs (AMD EPYC 9755).", "screened hybrid single point in our DFT code (108 atoms): 33 s on one H200.", "screened hybrid single point with a search for a lower electronic state in our DFT code, 5 runs (108 atoms): 119 to 162 s each on one H100.", "rev-vdW-DF2 single point in our DFT code (108 atoms): 26 s on 16 vCPUs (AMD EPYC).", "rev-vdW-DF2 relaxation with a search for a lower electronic state in our DFT code, 5 runs (108 atoms): 357 to 431 s each on 16 vCPUs (AMD EPYC 9755, Intel Xeon 6975P-C).", "r²SCAN+rVV10 spin–orbit single point in our DFT code (108 atoms): 17 s on one H200.", "r²SCAN+rVV10 spin–orbit single point with a search for a lower electronic state in our DFT code, 5 runs (108 atoms): 58 to 156 s each on one H100."]}